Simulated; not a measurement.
{"formula": "C9H5Cl2NO", "space_group": "P2/c", "property": "Bader charges", "method": {"name": "r²SCAN+rVV10, with Bader's analysis of the density", "program": "our DFT code", "known_error": "In our tests on over 100 crystals, our DFT code's and VASP's mean charges of an element differed by 0.01 e in the median, and by about 0.3 e at most, in perchlorates, where our DFT code's match a calculation with all the electrons."}, "notes": ["Sites are numbered by element in the order of the structure's list, and are given only where an element's atoms differ by 0.05 e or more.", "A Bader charge is not an oxidation state: in a salt it's usually smaller, and in an alloy it also counts how the atoms share the space.", "Our own script averages the atoms' charges, and gives any maximum of the density on a bond between two like atoms of a non-metal or metalloid to those atoms.", "The remaining notes are on the crystal's structure and ground state.", "In a crystal of molecules, the gap in r²SCAN+rVV10 was typically 35 to 45% narrower than by G₀W₀ in our tests."], "values": {"mean_charges_e": {"C": 0.22, "H": 0.2, "O": -1.22, "N": -1.32, "Cl": -0.23}, "charges_of_unlike_sites_e": {"C1": 0.58, "C2": -0.03, "C3": 0.54, "C4": 0.68, "C5": -0.03, "C6": 0.02, "C7": 0.09, "C8": 0.07, "C9": 0.06, "H1": 0.08, "H2": 0.64, "H3": 0.09, "H4": 0.1, "H5": 0.11}, "mean_basin_volumes_Å3": {"C": 9.2, "H": 5.1, "O": 16.3, "N": 13.9, "Cl": 29.9}}, "structure": {"cell": {"a": 15.451, "b": 3.746, "c": 16.02, "beta": 118.52}, "sites": [["C", "4g", 0.0589, 0.093, 0.4309], ["C", "4g", 0.136, 0.1843, 0.5207], ["C", "4g", 0.1654, 0.1547, 0.8841], ["C", "4g", 0.1781, 0.3239, 0.811], ["C", "4g", 0.2306, 0.0975, 0.5419], ["C", "4g", 0.2484, 0.0792, 0.9742], ["C", "4g", 0.2727, 0.4221, 0.8318], ["C", "4g", 0.3428, 0.186, 0.99], ["C", "4g", 0.3548, 0.3552, 0.9204], ["H", "4g", 0.017, 0.1549, 0.0885], ["H", "4g", 0.0409, 0.2617, 0.7127], ["H", "4g", 0.1212, 0.3189, 0.5724], ["H", "4g", 0.2921, 0.1636, 0.6104], ["H", "4g", 0.4268, 0.4354, 0.9317], ["O", "4g", 0.103, 0.3897, 0.7254], ["N", "4g", 0.0725, 0.07, 0.865], ["Cl", "4g", 0.2915, 0.3758, 0.2449], ["Cl", "4g", 0.4453, 0.1013, 0.0988]], "relaxed_in": "r²SCAN+rVV10", "starting_structure": "a measured one from the Crystallography Open Database"}, "ground_state": {"method": "r²SCAN+rVV10", "program": "our DFT code", "energy_above_hull_meV_per_atom": 282, "magnetic_order": "none"}, "notes_on_the_results": {"notes": ["The basins leave out 2% of the cell, where the density is under 0.001 electrons per bohr³."]}, "run_times": {"this_property": ["Our DFT code, r²SCAN+rVV10 single point with Bader charges (72 atoms, 56 k-points): 45 s on 16 vCPUs (Intel Xeon)."]}}